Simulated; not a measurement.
{"formula": "MgCN2", "space_group": "R-3m", "property": "point defect", "of": {"defect": "Li on Mg's site"}, "method": {"name": "HSE06 supercell at one k-point, with the atoms held where r²SCAN left them after a search in PBEsol, and corrected for its size", "program": "VASP 6.6.1, with our DFT code for the band gap and the permittivities, and pydefect 0.10.1 for the correction", "known_error": "Only two deep acceptors' levels were checked, which were 0.06 and 0.13 eV deeper than measured; it binds localised holes less deeply than our study in r²SCAN, by up to 2 eV in the widest gaps."}, "notes": ["Charges from +1 to −1 were calculated, in a supercell of 60 atoms whose images lie 9.5 Å apart. There, at one mean-value k-point, away from Γ, VASP relaxed five defect structures with PBEsol, and then, with r²SCAN, the best at each charge that the defect held. A relaxation stops, often at its first step in the second functional, once it is predicted to gain under 4 meV more in the first or 8 meV in the second, and that gain is counted. One that runs out of steps may have up to 50 meV left. The size correction (after Kumagai and Oba) uses a static permittivity of 6.1 to 12.1 by axis.", "Only the nearest neighbours are listed, so longer bonds may be left out.", "The remaining notes are on the crystal's structure and ground state.", "The gap in r²SCAN is typically 20 to 30% too narrow, by our tests."], "caution": "Some of these results are doubtful; see the notes after them.", "structure": {"cell": {"a": 3.264, "c": 14.125}, "sites": [["Mg", "3a", 0, 0, 0], ["C", "3b", 0, 0, 0.5], ["N", "6c", 0, 0, 0.4134]], "relaxed_in": "r²SCAN", "starting_structure": "a calculated one from the Materials Project"}, "values": {"host_band_gap_eV": 5.08, "stable_charges": [0, -1], "further_charges_may_be_stable": true, "transition_levels": [{"charges": "0/-1", "above_valence_band_eV": null, "below_conduction_band_eV": null}]}, "ground_state": {"method": "r²SCAN", "program": "our DFT code", "energy_above_hull_meV_per_atom": 0, "magnetic_order": "none"}, "notes_on_the_results": {"notes": ["VASP then ran HSE06 on two of the defect's structures and on the perfect cell, with the atoms held. Those are the states that were stable in r²SCAN or might become so, and the hybrid hasn't tested any other charge. The valence-band top is the perfect cell's highest level, moved by r²SCAN's step from its k-point to the true top, and the gap of 5.1 eV is HSE06's by our DFT code.", "As the Fermi level rises through the gap, the defect's charge goes from 0 to −1. (0/−1) isn't settled: at a charge of 0, the study in r²SCAN, with self-interaction taken out, traps its hole, and the hybrid binds it less than that study does, and by under 0.6 eV if at all, on a structure from that study. It isn't known whether the defect can turn positive.", "Counting from the valence-band top, the study from r²SCAN's energies, in the same gap, has (0/−1) at 0.94 eV. That study's energy at a charge of 0 isn't plain r²SCAN's, whose self-interaction tends to spread a carrier. The trapped hole's energy is taken from its orbital, as calculated in the same structure without that carrier.", "At a charge of −1, it has 6 N at 2.24 to 2.29 Å, where Mg had 6 N at 2.20 Å.", "With self-interaction taken out, the study in r²SCAN traps a hole 0.94 eV from the valence-band top, at a charge of 0. Methods can differ by half an eV or more on such a carrier, even on one structure.", "These further numbers aren't settled. A state at a charge of 0 isn't counted, since a carrier is bound less than in r²SCAN with its self-interaction taken out. If it is counted, then by HSE06's own states, at 0 and −1, (0/−1) lies 0.31 eV above the valence-band top. The energy of so spread a hole depends on the cell. At its one k-point, the perfect crystal's highest filled level lies 0.18 eV below the valence-band top, and the hole gains up to 0.20 eV by exchange with itself.", "No starting structure put a second hole into the first one's distortion, so a state with two may lie lower than any here, which would deepen its level or add one.", "HSE06 often makes so wide a gap too narrow, by a few tenths of an eV or, in the widest, by over 2 eV, so levels may lie further from one edge or both than is given, and one just inside the true gap may be missed.", "The remaining notes are on the crystal's structure and ground state.", "Learned potentials relaxed some other structures of this formula and put them higher, and DFT didn't calculate them, so one may still be lower."]}, "run_times": {"this_property": ["Our DFT code, r²SCAN single point (4 atoms, 196 k-points): 2 s on 4 vCPUs (AMD EPYC).", "Our DFT code, HSE06 single point with band energies (4 atoms, 108 k-points, bands at 3 k-points): 5 s on 16 vCPUs (AMD EPYC).", "Our DFT code, r²SCAN single point with band energies (4 atoms, 392 k-points, bands at 4 k-points): 2 s on 4 vCPUs (AMD EPYC).", "Our DFT code, r²SCAN DFPT Γ-point phonons, permittivity and Born charges with their ground state (4 atoms, 196 k-points, 196-point k-mesh for the density and further k-points of its own for the field's response): 5 s on 4 vCPUs (AMD EPYC).", "pydefect, finite-size charge corrections, 9 runs: 2 to 3 s each on 4 vCPUs (AMD EPYC), summing to 22 s.", "Its runs, timed or not, include those on the perfect crystal, and the semilocal search for the defect's structures."]}}